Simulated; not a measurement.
{"formula": "MgSc2Se4", "space_group": "Fd-3m", "property": "point defect", "of": {"defect": "Sc on Mg's site"}, "method": {"name": "r²SCAN supercell at one k-point, searched from several starting structures in PBEsol, corrected for its size, and set against HSE06's band edges", "program": "VASP 6.6.1, with our DFT code for the band edges and the permittivity, and pydefect 0.10.1 for the correction"}, "notes": ["Charges from +1 to −1 were calculated, in a supercell of 56 atoms whose images lie 11.2 Å apart. There, at one mean-value k-point, away from Γ, VASP relaxed nine defect structures with PBEsol, and then, with r²SCAN, the best at each charge that the defect held. A relaxation stops, often at its first step in the second functional, once it is predicted to gain under 4 meV more in the first or 8 meV in the second, and that gain is counted. One that runs out of steps may have up to 50 meV left. The size correction (after Kumagai and Oba) uses a static permittivity of 14.6.", "Only the nearest neighbours are listed, so longer bonds may be left out.", "The remaining notes are on the crystal's structure and ground state.", "The gap in r²SCAN is typically 20 to 30% too narrow, by our tests."], "caution": "Some of these results are doubtful; see the notes after them.", "structure": {"origin_choice": 2, "cell": {"a": 11.176}, "sites": [["Mg", "8a", 0.125, 0.125, 0.125], ["Sc", "16d", 0.5, 0.5, 0.5], ["Se", "32e", 0.2575, 0.2575, 0.2575]], "relaxed_in": "r²SCAN", "starting_structure": "a calculated one from the Materials Project"}, "values": {"host_band_gap_eV": 2.03, "stable_charges": [1, 0], "transition_levels": [{"charges": "+1/0", "above_valence_band_eV": 2.0, "below_conduction_band_eV": 0.03, "kind": "shallow donor"}], "formation_energy_with_fermi_level_at_valence_band_top_eV": {"+1": -1.02, "0": 0.98}, "formation_energy_with_fermi_level_in_mid_gap_eV": 0.0, "growth_for_these_energies": {"favours_the_defect": "most", "chemical_potentials_from_elements_at_0_K_eV": {"Sc": -1.72, "Mg": -0.8}, "in_equilibrium_with": ["solid Sc₃Se₄ (structure by analogy)"]}, "opposite_growth": {"chemical_potentials_from_elements_at_0_K_eV": {"Sc": -4.89, "Mg": -2.91}, "in_equilibrium_with": ["solid MgSe from the Materials Project", "solid MgSe₂ from the Materials Project"], "adds_to_formation_energy_eV": 1.06}}, "ground_state": {"method": "r²SCAN", "program": "our DFT code", "energy_above_hull_meV_per_atom": 0, "magnetic_order": "none"}, "notes_on_the_results": {"notes": ["Aligned by the mean electrostatic potential, HSE06's valence-band top lies 0.25 eV below r²SCAN's, and its conduction-band bottom 0.24 eV above r²SCAN's, whose gap is 1.54 eV with the supercell's settings. Unless it is said below, a deep level stays put while those edges move, so its depth changes by that edge's shift.", "The level (+1/0) is shallow: no deeper state of its electron was found by a search that began in PBEsol, and a hydrogen-like model with a calculated band mass of 0.52 free-electron masses binds it by roughly 0.033 eV.", "At a charge of +1, it has 4 Se at 2.58 Å, where Mg had 4 Se at 2.57 Å.", "Where Sc has a partly filled d or f shell, its levels are less sure, since r²SCAN misplaces such a shell. At a charge of −1 the extra electrons spread widely from each of the search's usual starting structures that settled in PBEsol, whose conduction band lies too low. So three distorted starting structures were relaxed again at a k-point where that band lies 0.48 eV higher. None gave a settled structure with those electrons localised in the gap. A DX centre isn't ruled out.", "With the Fermi level less than 1.02 eV above the valence-band top its energy is below zero, so it would form until it had pushed the Fermi level back.", "The remaining notes are on the crystal's structure and ground state.", "Learned potentials relaxed some other structures of this formula and put them higher, and DFT didn't calculate them, so one may still be lower."], "on_the_method": {"known_error": "This sort of defect wasn't checked systematically, but donors' levels deeper than 0.1 eV were 0.4 eV from measured ones on average, and anion vacancies' 0.6 eV; formation energies were 0.5 eV off for Schottky and Frenkel pairs, nearly all in halides, and a like calculation of neutral oxygen vacancies was 0.8 eV off."}}, "run_times": {"this_property": ["Our DFT code, r²SCAN single point (14 atoms, 3×3×3 k-mesh): 5 s on 4 vCPUs (AMD EPYC 9R45).", "Our DFT code, HSE06 single point (14 atoms, 3×3×3 k-mesh): 29 s on 16 vCPUs (AMD EPYC).", "Our DFT code, r²SCAN single point with band energies (14 atoms, 4×4×4 k-mesh, bands at 4 k-points): 10 s on 4 vCPUs (AMD EPYC).", "Our DFT code, r²SCAN DFPT Γ-point phonons, permittivity and Born charges with their ground state (14 atoms, 4×4×4 k-mesh, further k-points of its own for the field's response): 1.8 min on 4 vCPUs (AMD EPYC 9R45).", "pydefect, finite-size charge corrections, 9 runs: 2 to 3 s each on 4 vCPUs (AMD EPYC), summing to 20 s.", "Its runs, timed or not, include those on the perfect crystal, and any on an element, but not those behind its hull of competing phases."]}}